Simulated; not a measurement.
{"formula": "CrO2", "space_group": "P4_2/mnm", "property": "sound speeds, the Debye temperature, and rough estimates of the thermal conductivity", "method": {"name": "Christoffel's equation for sound, starting from the crystal as relaxed in r²SCAN+rVV10", "program": "dft", "run_in": "r²SCAN+rVV10", "by_quantity": ["Debye temperature, longitudinal speed of sound, transverse speed of sound: r²SCAN+rVV10, from the elastic constants"], "in_general": "The elastic constants, from strained cells in the ground state's own method, give the speeds and the Debye temperature. Cahill's model gives the conductivity of a glass, and Slack's formula a rough one for the crystal, with no scattering calculated and the anharmonicity guessed from Poisson's ratio. In our test on 51 measured crystals, with r²SCAN's elastic constants, Slack's was typically off by a factor of 2.6, either way. The ground state's own program gives the stresses. Our own scripts fit the elastic constants to them, and apply the published formulas.", "caveats": ["The ground state's runs didn't search the filling of the open d or f shell, so a state of lower energy, perhaps with a gap, may have been missed."]}, "structure": {"cell": {"a": 4.391, "c": 2.909}, "sites": [["Cr", "2a", 0, 0, 0], ["O", "4f", 0.3026, 0.3026, 0]], "relaxed_in": "r²SCAN+rVV10", "starting_structure": "a measured one from the Crystallography Open Database"}, "values": {"longitudinal_sound_speed_of_a_polycrystal_in_km/s": 9.23, "shear_sound_speed_of_a_polycrystal_in_km/s": 4.96, "Debye_mean_of_the_sound_speeds_in_km/s": 5.42, "highest_sound_speed_in_any_direction_in_km/s": 10.36, "lowest_sound_speed_in_any_direction_in_km/s": 2.81, "acoustic_impedance_of_a_polycrystal_in_MRayl": 45.9, "Debye_temperature_from_the_elastic_constants_in_K": 766, "least_lattice_thermal_conductivity_at_300_K_by_Cahill's_model_in_W/(m_K)": 1.61, "lattice_thermal_conductivity_at_300_K_by_Slack's_formula_in_W/(m_K)": null}, "notes_on_the_results": {"notes": ["Sound, from the elastic constants by the DFT code's r²SCAN+rVV10: in a polycrystal 9.23 km/s lengthwise and 4.96 in shear, from a bulk modulus of 261 GPa, a shear modulus of 122 GPa and a density of 4.97 g/cm³. Its acoustic impedance is 45.9 MRayl.", "The three waves' speeds in km/s are 8.06, 7.09 and 5.39 along a; 10.17, 5.39 and 5.39 along c. Over all directions they range from 2.81 to 10.36.", "Debye temperature: 766 K, from a mean speed of 5.42 km/s, which is over the single crystal's directions and weights the slowest waves most.", "Cahill's model gives 1.61 W/(m K) at 300 K for the conductivity that its lattice would have as a glass, which is roughly the least that it could have.", "In r²SCAN+rVV10 it is a metal, whose electrons carry and scatter heat, so Slack's estimate is left out."]}, "run_times": {"this_calculation": ["r²SCAN+rVV10 relaxation in a fixed cell for the elastic constants, 5 runs (6 atoms, 5,888 k-points, spin-polarised): from 2.1 min (3 steps) to 7.4 min (5 steps) on 16 vCPUs, summing to 18 min."]}}